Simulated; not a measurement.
{"formula": "Zn2BeO3", "space_group": "Imm2", "property": "orbital make-up of the electronic states", "method": {"name": "r²SCAN, with Löwdin's projections of the states", "program": "our DFT code", "known_error": "In our tests on 61 crystals, our DFT code and VASP agreed within 0.05 eV on a centre and 1 point on a share nine times in ten, but another choice of orbitals often changes a share by 10 to 60% of itself, and typically moves a centre by 0.1 eV, or by 0.3 for an early metal's d and 0.7 for a metal's p."}, "notes": ["Our DFT code projects the states on free atoms' orbitals, made orthogonal by Löwdin's method, and our own script averages over energy, so counts and shares are approximate.", "A shell's centre is the mean energy of the middle 80% of its filled states, over all its element's atoms, and its marks are the means around their 10% and 90% points. Its count includes its share of the bonds, so a formally empty shell has one too.", "What a shell has below the lowest energy that is counted, as in the 2s bands of N, O and F, is left out, so its count can be short.", "In our tests against measurement (in arXiv:1505.05245 and arXiv:2007.11150), r²SCAN put the d states of Zn and Cd 1.6 to 3.2 eV too high.", "Energies are from the valence-band top, and states are counted down to −12 eV, or −17 for Zn 3d. A shell may have gaps between its marks, so its centre is a mean and needn't be a level. Weight in a distant band can pull a mark far out, and the centre too.", "The shares of the highest filled and the lowest empty state are means over any states that are degenerate with them. Those within 0.3 eV can differ, since a flatter band nearby can outweigh that state.", "The remaining notes are on the crystal's structure and ground state.", "The gap of an oxide of Zn, Cd, In or tetravalent Sn in r²SCAN is often half the real one."], "caution": "Some of these results are doubtful; see the notes after them.", "structure": {"cell": {"a": 2.985, "b": 9.104, "c": 4.371}, "sites": [["Zn", "4d", 0, 0.3382, 0], ["Be", "2a", 0, 0, 0.0028], ["O", "2b", 0, 0.5, 0.298], ["O", "4d", 0, 0.1483, 0.2114]], "relaxed_in": "r²SCAN", "starting_structure": "a calculated one from the Alexandria database"}, "values": {"filled_shells": {"Zn 3d": {"electrons_per_atom": 9.9, "centre_eV": -4.66, "lower_mark_eV": -5.9, "upper_mark_eV": -2.2}, "O 2p": {"electrons_per_atom": 5.2, "centre_eV": -3.12, "lower_mark_eV": -6.0, "upper_mark_eV": -0.8}}, "shares_within_0.3_eV_of_the_valence_band_top_percent": {"O 2p": 79, "Zn 3d": 20, "the rest": 2}, "shares_within_0.3_eV_of_the_conduction_band_bottom_percent": {"O 2p": 11, "the rest": 89}, "shares_of_the_highest_filled_state_percent": {"O 2p": 80, "Zn 3d": 19, "the rest": 1}, "shares_of_the_lowest_empty_state_percent": {"O 2p": 7, "the rest": 93}}, "ground_state": {"method": "r²SCAN", "program": "our DFT code", "energy_above_hull_meV_per_atom": 64, "magnetic_order": "none"}, "notes_on_the_results": {"notes": ["The rest of the states lies in shells that aren't named, such as most elements' outer s, or in no orbital, as between the atoms. At the conduction-band bottom it is so large that the named shells are a poor description. Most metals' empty p shells aren't projected on, so their neighbours' counts and shares take in part of that weight."]}, "run_times": {"this_property": ["Our DFT code, r²SCAN single point with density of states (6 atoms, 9×9×9 k-mesh, 20×20×20 k-mesh for the density of states): 17 s on 16 vCPUs (AMD EPYC)."]}}